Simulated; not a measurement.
{"formula": "LaPdPtIn", "space_group": "P-6m2", "property": "optical response and colour of a metal", "method": {"name": "r²SCAN", "program": "dft", "known_error": "In our tests on 21 metals, its reflectance near 633 nm missed the measured one by 4 percentage points in the median, but by 19 to 28 in copper, TiN and AuAl₂, and in an earlier test by 38 in VN."}, "notes": ["The spectrum is that of independent particles, without local fields or spin–orbit coupling. The free electrons' damping isn't calculated, but taken as 0.1 eV. The transitions between bands are smeared by 0.1 eV, and their lifetimes, which would smooth peaks and dips, are left out.", "A reflectance is a flat surface's at normal incidence, and the colour is that of its mirror reflection in daylight. They and ε are means over polarisations. The film is free-standing and has that mean ε, and the sunlight is AM1.5G. The sphere is far smaller than the wavelength, and a value for a range is a mean over photon energy. The dip is the lowest clear local minimum from 390 to 750 nm, and its place is only rough.", "r²SCAN misplaces the f levels of La, so the transitions from or to them are unreliable.", "The lowest plasmon is taken as the first energy at which ε₁ rises through zero with an ε₂ under 2, or under 5 if that zero is sharp. The strongest peak of energy loss can lie far higher. Over 8 eV ε₁ often grazes zero, so the plasmon can be many eV wide, and another zero could have counted. Its energy hasn't been tested against measurement."], "structure": {"cell": {"a": 4.644, "c": 9.462}, "sites": [["La", "1a", 0, 0, 0], ["La", "1d", "1/3", "2/3", 0.5], ["Pd", "2g", 0, 0, 0.3331], ["Pt", "2h", "1/3", "2/3", 0.1786], ["In", "2i", "2/3", "1/3", 0.2484]], "relaxed_in": "r²SCAN", "starting_structure": "a calculated one from the Open Quantum Materials Database"}, "values": {"unscreened_plasma_energy_of_free_electrons_eV": 4.48, "least_unscreened_plasma_energy_over_polarisations_eV": 3.05, "polarisation_of_plasmon_and_onset": "across c", "lowest_plasmon_eV": 11.58, "interband_onset_eV": null, "reflectance_percent": {"450 nm": 42, "550 nm": 36, "633 nm": 54, "650 nm": 58}, "permittivity_at_633_nm": {"ε1": -3.8, "ε2": 8.3}, "dip_in_reflectance": {"wavelength_nm": 560, "reflectance_percent": 36}, "interband_ε2": {"0.5 eV": 87, "0.75 eV": 45, "1 eV": 32, "1.25 eV": 19, "1.5 eV": 13, "2 eV": 7.7, "3 eV": 11, "5 eV": 8.0}, "plasmonic_quality_−ε1/ε2_at_633_nm": 0.45, "colour_CIELAB": {"L*": 69, "a*": 10, "b*": -2, "C*": 10}, "sunlight_absorbed_by_an_opaque_piece_percent": 40, "daylight_through_a_10_nm_film_percent": 45, "width_of_hyperbolic_range_eV": 0.0, "absorption_of_a_small_sphere_in_water_um2_per_um3": {"400 to 700 nm": 23, "700 to 1350 nm": 5.5}, "mean_interband_ε2_from_800_to_2500_nm": 34}, "ground_state": {"method": "r²SCAN", "program": "dft", "energy_above_hull_meV_per_atom": 13, "magnetic_order": "none"}, "notes_on_the_results": {"notes": ["The free electrons' plasma energy is 4.48 eV (5.1 across c and 3.1 along c). The plasmon is given for light polarised across c, where the crystal conducts best. That polarisation's ε₁ first rises through zero at 2.13 eV, but with an ε₂ of 6.4 that is too damped to count as a plasmon. The lowest zero that is sharp, or has little loss, is the plasmon at 11.58 eV.", "Up to 8 eV, the mean ε₂ of the transitions between bands has a local peak of 11 at 3.0 eV. For light polarised across c, the ε₂ of the transitions between bands is already over 1 at 0.3 eV, the lowest energy that is looked at, so no onset is given. A clear window, in which it stays under 1 just above the plasmon, is looked for only where the plasmon lies under 5 eV.", "At 633 nm, depending on the polarisation, it reflects 54% across c and 52% along c, a contrast of 3 points by the unrounded values.", "Between 0.5 and 5 eV, a small sphere of it in water absorbs with its most prominent peak at 2.00 eV, where its cross-section for each volume is 31 μm² per μm³ and ε is −3.2 + 5.7i for the polarisation that absorbs most. By 5 eV that cross-section has risen further, to 57. The sphere's plasmon needs ε₁ near −3.5 and a small ε₂.", "From 6.71 eV to 7.33 eV, ε₁ is negative for one polarisation and positive for another, and that is the widest of several such stretches. But to count as hyperbolic it has to be larger in size than ε₂ in both, and no such range is 0.05 eV wide. Within that stretch it comes nearest at 6.96 eV, where ε is −1.6 + 3.7i across c and 0.87 + 5.3i along c."]}, "run_times": {"this_property": ["r²SCAN single point with independent-particle optics (8 atoms, 500 k-points, 156 bands, k·p interpolation between the k-points): 91 s on 4 vCPUs (AMD EPYC)."]}}